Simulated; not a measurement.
{"formula": "La2Zn4Ga3Ge", "space_group": "P-4m2", "property": "optical response and colour of a metal", "method": {"name": "r²SCAN", "program": "dft", "known_error": "In our tests on 21 metals, its reflectance near 633 nm missed the measured one by 4 percentage points in the median, but by 19 to 28 in copper, TiN and AuAl₂, and in an earlier test by 38 in VN."}, "notes": ["The spectrum is that of independent particles, without local fields or spin–orbit coupling. The free electrons' damping isn't calculated, but taken as 0.1 eV. The transitions between bands are smeared by 0.1 eV, and their lifetimes, which would smooth peaks and dips, are left out.", "A reflectance is a flat surface's at normal incidence, and the colour is that of its mirror reflection in daylight. They and ε are means over polarisations. The film is free-standing and has that mean ε, and the sunlight is AM1.5G. The sphere is far smaller than the wavelength, and a value for a range is a mean over photon energy.", "r²SCAN misplaces the f levels of La, so the transitions from or to them are unreliable.", "The lowest plasmon is taken as the first energy at which ε₁ rises through zero with an ε₂ under 2, or under 5 if that zero is sharp. The strongest peak of energy loss can lie far higher. Over 8 eV ε₁ often grazes zero, so the plasmon can be many eV wide, and another zero could have counted. Its energy hasn't been tested against measurement."], "structure": {"cell": {"a": 4.334, "c": 10.423}, "sites": [["La", "2g", 0, 0.5, 0.2487], ["Zn", "1a", 0, 0, 0], ["Zn", "1b", 0.5, 0.5, 0], ["Zn", "2g", 0, 0.5, 0.6329], ["Ga", "1c", 0.5, 0.5, 0.5], ["Ga", "2g", 0, 0.5, 0.8689], ["Ge", "1d", 0, 0, 0.5]], "relaxed_in": "r²SCAN", "starting_structure": "a calculated one from the Alexandria database"}, "values": {"unscreened_plasma_energy_of_free_electrons_eV": 3.99, "least_unscreened_plasma_energy_over_polarisations_eV": 3.32, "polarisation_of_plasmon_and_onset": "across c", "lowest_plasmon_eV": 13.35, "interband_onset_eV": null, "reflectance_percent": {"450 nm": 57, "550 nm": 59, "633 nm": 58, "650 nm": 57}, "permittivity_at_633_nm": {"ε1": 0.85, "ε2": 28}, "interband_ε2": {"0.5 eV": 93, "0.75 eV": 51, "1 eV": 29, "1.25 eV": 25, "1.5 eV": 24, "2 eV": 27, "3 eV": 18, "5 eV": 7.4}, "colour_CIELAB": {"L*": 81, "a*": 0, "b*": 1, "C*": 2}, "sunlight_absorbed_by_an_opaque_piece_percent": 38, "daylight_through_a_10_nm_film_percent": 18, "width_of_hyperbolic_range_eV": 0.0, "absorption_of_a_small_sphere_in_water_um2_per_um3": {"400 to 700 nm": 12, "700 to 1350 nm": 5.3}, "mean_interband_ε2_from_800_to_2500_nm": 39}, "ground_state": {"method": "r²SCAN", "program": "dft", "energy_above_hull_meV_per_atom": 29, "magnetic_order": "none"}, "notes_on_the_results": {"notes": ["The free electrons' plasma energy is 3.99 eV (4.3 across c and 3.3 along c). The plasmon is given for light polarised across c, where the crystal conducts best. That polarisation's ε₁ first rises through zero at 1.52 eV, but with an ε₂ of 24 that is too damped to count as a plasmon. The lowest zero that is sharp, or has little loss, is the plasmon at 13.35 eV.", "For light polarised across c, the ε₂ of the transitions between bands is already over 1 at 0.3 eV, the lowest energy that is looked at, so no onset is given. A clear window, in which it stays under 1 just above the plasmon, is looked for only where the plasmon lies under 5 eV.", "At 633 nm, depending on the polarisation, it reflects 59% across c and 56% along c, a contrast of 4 points by the unrounded values.", "The absorption of a small sphere of it in water has no strong, clear peak between 0.5 and 5 eV, but rises to 69 μm² per μm³ by 5 eV. The sphere's plasmon needs ε₁ near −3.5 and a small ε₂.", "From 1.14 eV to 1.49 eV, ε₁ is negative for one polarisation and positive for another, and that is the widest of several such stretches. But to count as hyperbolic it has to be larger in size than ε₂ in both, and no such range is 0.05 eV wide. Within that stretch it comes nearest at 1.24 eV, where ε is −8.7 + 25i across c and 2.2 + 29i along c."]}, "run_times": {"this_property": ["r²SCAN single point with independent-particle optics (10 atoms, 294 k-points, 147-point k-mesh for the optics, 143 bands, k·p interpolation between the k-points): 2.0 min on 4 vCPUs (AMD EPYC)."]}}